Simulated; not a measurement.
{"formula": "Hf4FeRh3", "space_group": "P4/mmm", "property": "orbital make-up of the electronic states", "method": {"name": "r²SCAN, with Löwdin's projections of the states", "program": "our DFT code", "known_error": "In our tests on 61 crystals, our DFT code and VASP agreed within 0.05 eV on a centre and 1 point on a share nine times in ten, but another choice of orbitals often changes a share by 10 to 60% of itself, and typically moves a centre by 0.1 eV, or by 0.3 for an early metal's d and 0.7 for a metal's p."}, "notes": ["Our DFT code projects the states on free atoms' orbitals, made orthogonal by Löwdin's method, and our own script averages over energy, so counts and shares are approximate.", "A shell's centre is the mean energy of the middle 80% of its filled states, over all its element's atoms, and its marks are the means around their 10% and 90% points. Its count includes its share of the bonds, so a formally empty shell has one too.", "Energies are from the Fermi level, and states are counted down to −12 eV, or −17 for Hf 5d. A shell may have gaps between its marks, so its centre is a mean and needn't be a level. Weight in a distant band can pull a mark far out, and the centre too.", "Densities of states are of both spins, and are converged to about 5%, except beside narrow peaks and in dips. Those at the Fermi level are averaged over about 0.1 eV, so beside a steep edge they take in its tail.", "The rest of the states lies in shells that aren't named, such as most elements' outer s, or in no orbital, as between the atoms. Most metals' empty p shells aren't projected on, so their neighbours' counts and shares take in part of that weight.", "These states are calculated without spin–orbit coupling, which would split Hf 5d.", "The remaining notes are on the crystal's structure and ground state.", "r²SCAN puts the magnetic metals Cr, Fe and Co too low in energy beside many of their compounds, so one that has been made can seem unstable, most of all where that element is among its competing phases.", "r²SCAN can give a metal moments that are too large, or that the real one lacks, and can choose the wrong order."], "structure": {"cell": {"a": 3.231, "c": 12.964}, "sites": [["Hf", "2g", 0, 0, 0.1187], ["Hf", "2g", 0, 0, 0.3733], ["Fe", "1c", 0.5, 0.5, 0], ["Rh", "1d", 0.5, 0.5, 0.5], ["Rh", "2h", 0.5, 0.5, 0.2522]], "relaxed_in": "r²SCAN", "starting_structure": "a calculated one from the Alexandria database"}, "values": {"filled_shells": {"Hf 5d": {"electrons_per_atom": 2.9, "centre_eV": -3.02, "lower_mark_eV": -5.0, "upper_mark_eV": -0.7}, "Fe 3d": {"electrons_per_atom": 6.9, "centre_eV": -1.82, "lower_mark_eV": -3.3, "upper_mark_eV": -0.6}, "Rh 4d": {"electrons_per_atom": 8.3, "centre_eV": -3.45, "lower_mark_eV": -4.9, "upper_mark_eV": -1.8}}, "states_at_the_fermi_level_per_eV_per_atom": 0.6, "mean_states_per_eV_per_atom_in_ranges_from_the_fermi_level": {"−1.5 to 0 eV": 0.62, "−0.3 to 0 eV": 0.67, "0 to 0.3 eV": 0.69, "0 to 1.5 eV": 0.95}, "shares_at_the_fermi_level_percent": {"Hf 5d": 43, "Rh 4d": 33, "Fe 3d": 7, "the rest": 17}, "states_at_the_fermi_level_per_eV_per_atom_of_its_element": {"Hf 5d": 0.52, "Fe 3d": 0.34, "Rh 4d": 0.53}}, "ground_state": {"method": "r²SCAN", "program": "our DFT code", "energy_above_hull_meV_per_atom": 43, "magnetic_order": "antiferromagnetic"}, "notes_on_the_results": {"notes": ["Within 1.5 eV of the Fermi level the density of states, per eV and atom and averaged over about 0.1 eV, is highest (1.20) at +1.20 eV. Within 1.5 eV of the Fermi level it is lowest (0.48) at −0.65 eV."]}, "run_times": {"this_property": ["Our DFT code, r²SCAN single point with density of states, 2 runs (16 atoms, 1,200-point k-mesh for the density of states, spin-polarised): 91 s (363 k-points) and 2.1 min (867 k-points) on 16 vCPUs (AMD EPYC)."]}}